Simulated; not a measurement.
{"material": "MnSb on Cd₂SeTe(001)", "family": "semiconductors under one contact", "design": {"semiconductor": "Cd2SeTe", "face": "(001)", "contact": "MnSb"}, "method": "Our DFT code. The contact is strained by up to 7% to fit the semiconductor's face, in up to eight orientations. For each, the learned potential PET-MAD searches where the two crystals end and how their outer atoms lie. Cells are ranked by its interface energy plus its energy for straining 1 nm of the contact. The lowest four, of those within 0.4 J/m² of the lowest, are relaxed in r²SCAN with PAW at 480 eV. Each alternates semiconductor and contact, with no vacuum and two interfaces, which are searched separately. Unless the face is polar, its barrier is the mean of the two. The electrostatic potential in the semiconductor's middle places the bulk's HSE06 band edges against r²SCAN's Fermi level, and the result is the mean over the cells. A cell's k-mesh is shifted to leave out the zone's centre and its other high-symmetry points, so that r²SCAN's narrow gap holds the Fermi level back less. VASP supplied the edges' small steps from the k-mesh to the true extrema, and the valence edge's rise by spin–orbit coupling.", "check_against_measurements": {"summary": "The calculated electron barriers were compared with 84 published values, for cleanly laid metals and a few silicides on 16 semiconductors, and their difference between two semiconductors under one contact was 0.42 eV off (root mean square), or 0.38 eV without two partly finished cases. Diamond, SiC, GaN and ZnO were then set aside, as their barriers had been 0.6 to 1.2 eV off in separate checks of changing the contact, and on the other eleven it was 0.30 eV off, against 0.58 eV for predicting none, with barriers that were 0.16 eV too low on average, and nearly 0.4 eV on ZnS, ZnTe and CdTe. The difference between two contacts on one III–V crystal was worse than predicting none, and so was that between two nitrides or other such compounds on Si or Ge. On Ge, counting a later comparison, six of the seven contacts that were calculated under 0.35 eV measure 0.49 to 0.60. The ordered alloys, InAs, GaSb, AlSb, AlP, BP, BAs, BeTe, CdSe, the polar faces of CdS, compound contacts on any of these but Si and Ge, hole barriers, interface energies and the effect of changing the face are unchecked.", "properties": {"electron barrier": {"bar": "missed, with an error in a change of 0.42 eV, against a bar of 0.40 and 1.50 for predicting no change, once two partly finished cases are counted", "least_change_taken_as_resolved": "0.45 eV"}}, "failed": {"a barrier's change between two contacts on one III–V crystal": "an error in a change of 0.22 eV, against a bar of 0.40 and 0.17 for predicting no change", "a barrier's change between two nitrides or other such compounds on Si or Ge": "an error in a change of 0.36 eV, against a bar of 0.40 and 0.26 for predicting no change"}}, "no_result": "1 of its 1 cells gave no result, as their electrons didn't reach self-consistency, their distances or energies were impossible, or their runs were lost.", "run_times": ["structure search with the learned potential PET-MAD (122 atoms): 729 s on 16 vCPUs (AMD EPYC)."]}